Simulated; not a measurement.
{"title": "C in place of N, by its depth in GaN(10-10), strained by −3.0% in its plane", "sort": "surface segregation", "process": "epitaxy on GaN from the vapour, or its doping, pretreatment or contamination", "equation": "C (deep) + N (shallow) → C (shallow) + N (deep)", "surface": "GaN(10-10), strained by −3.0% in its plane: the unreconstructed m-plane. It is clean.", "series": [{"series": "surface segregation, as the strain changes (dopant: C; its sublattice: anion sites; crystal: GaN; face: (10-10); cover: none)", "what_changes": "the strain", "here": "strained by −3.0% in its plane"}, {"series": "surface segregation, as the dopant changes (its sublattice: anion sites; crystal: GaN; face: (10-10); cover: none; strain: strained by −3.0% in its plane)", "what_changes": "the dopant", "here": "C"}], "method": {"slab": "The slab has 10 atomic layers, and was built, before its strain, at the bulk's r²SCAN+rVV10 lattice constants. Its lowest two layers are held, as is the underside's ending of H. The top's reconstruction and cover were chosen, and weren't tested against others. The dopant was relaxed from the lattice's sites. No other form, such as an interstitial, was searched for. For this record DFT relaxed all but the 48 held atoms of the slab's 176 (Ga₈₀CH₁₆N₇₉), in a periodic cell of 12.33 by 10.04 Å at 90° (1.24 nm²) that is 27.5 Å high.", "dft": "Plane-wave PAW DFT in our DFT code, with a cutoff of 510 eV (around which the plane waves fade out), a 2×2 mesh of k-points shifted from Γ by 0.5 and 0.5 of a step, Gaussian smearing of 0.02 eV and a dipole correction. Structures were converged on r²SCAN+rVV10's own forces, to 0.03 eV/Å unless a doubt says otherwise, by our optimiser, in which a learned potential only chooses the next point. Each energy is then a single point with a search for lower electronic states, magnetic ones included. The values in HSE06-D3(BJ), rev-vdW-DF2, RPBE and ωB97M-V are such single points on r²SCAN+rVV10's structures, and not those methods' own minima or saddles. RPBE has no dispersion term, so can put a state that dispersion binds, as it does a large adsorbed molecule, far too high.", "search": "Each slab was relaxed by DFT from the built lattice, with no search for rebuilt forms, so a lower form may exist."}, "known_errors": ["This sort of step missed our check against measurements. Against 6 measured segregation enthalpies on Si(001) and Ge(001), r²SCAN+rVV10 was off by 0.29 eV on average (53% of their mean size), and too low in 4. On the same structures the error was 0.30 eV (53%) in HSE06-D3(BJ), 0.26 eV (47%) in rev-vdW-DF2, 0.28 eV (51%) in RPBE. Of 9 differences over 0.3 eV between those cases, r²SCAN+rVV10 had the right sign in 8, and was off by 0.39 eV (72%) on average. The references are all one laboratory's, from growth that may not have reached equilibrium, and no compound was checked.", "On our structures, mostly of non-metals, VASP's single points repeated 133 of r²SCAN+rVV10's barriers to 0.008 eV on average (1% of their mean size), and 159 reaction energies to 0.012 eV (1%). A finer k-mesh moved such values by under 0.01 eV on average (under 1%), and by 0.17 eV at most.", "Segregation energies can depend more on the k-mesh than that average, where the dopant gives a carrier. A dopant can also give its carrier to the surface's own states, and its energy then needn't have levelled off by the deep reference's layer.", "Energies are electronic ones, extrapolated to no smearing, with no zero-point, thermal or entropy terms and no spin–orbit coupling. They hold for this slab and coverage, and the slab's size wasn't varied for this case."], "values": [{"quantity": "segregation energy to the top atomic layer", "definition": "The neutral slab's energy with the C atom there, less that with it in the sixth atomic layer, so it's negative where the shallower site is favoured. There is one C atom to 124 Å² of the face, so neither state is the dilute bulk's.", "eV": {"r²SCAN+rVV10": -0.62, "HSE06-D3(BJ)": -0.83, "rev-vdW-DF2": -0.34, "RPBE": -0.29}, "agreement": "The slab's 3 methods with dispersion agree on the sign, and span 0.49 eV, or 79% of r²SCAN+rVV10's value. RPBE, without dispersion, has the same sign as r²SCAN+rVV10."}, {"quantity": "segregation energy to the second atomic layer", "definition": "As for the value before, at this site.", "eV": {"r²SCAN+rVV10": -0.43, "HSE06-D3(BJ)": -0.25, "rev-vdW-DF2": -0.46, "RPBE": -0.43}, "agreement": "The slab's 3 methods with dispersion agree on the sign, and span 0.21 eV, or 49% of r²SCAN+rVV10's value. RPBE, without dispersion, has the same sign as r²SCAN+rVV10."}, {"quantity": "segregation energy to the third atomic layer", "definition": "As for the value before, at this site.", "eV": {"r²SCAN+rVV10": -0.09, "HSE06-D3(BJ)": -0.15, "rev-vdW-DF2": -0.02, "RPBE": 0.02}, "agreement": "The slab's 3 methods with dispersion agree on the sign, and span 0.13 eV."}, {"quantity": "segregation energy to the fourth atomic layer", "definition": "As for the value before, at this site.", "eV": {"r²SCAN+rVV10": -0.04, "HSE06-D3(BJ)": 0.06, "rev-vdW-DF2": -0.09, "RPBE": -0.08}, "agreement": "The slab's 3 methods with dispersion disagree on the sign, and span 0.15 eV. RPBE, without dispersion, has the same sign as r²SCAN+rVV10."}], "states": {"about": "All of these are r²SCAN+rVV10's, unless a key names another method. An atom's number is its place in the cell, and a bonded neighbour is any atom within about 1.3 times the sum of the covalent radii, which at a saddle can be a mere contact. Atoms' moments are Hirshfeld's. A slab's gap and edges are those of the whole thin slab at its k-points, surface states and underside included, so they aren't the material's own. Those points omit Γ, so they can overstate even the slab's gap, and serve only to compare states. The dipole is the whole cell's, and is positive where its positive end is on top.", "each": [{"state": "C in the top atomic layer", "formula": "Ga₈₀CH₁₆N₇₉", "forms_relaxed_by_dft": 1, "bonded_neighbours_Å": {"C6": "Ga2 1.88, Ga26 1.92, Ga27 1.92"}, "bader_charges_e": {"C6": -1.25}, "moments_muB": {"cell": 1.0, "C6": 0.69}, "gap_eV": {"r²SCAN+rVV10": 1.42, "HSE06-D3(BJ)": 2.22}, "band_edges_from_the_vacuum_eV": {"r²SCAN+rVV10": {"highest_filled": -5.55, "lowest_empty": -4.12}, "HSE06-D3(BJ)": {"highest_filled": -5.93, "lowest_empty": -3.71}}, "dipole_e_Å": 0.12, "positions_Å": "Ga2 4.62 2.50 19.53; C6 4.62 4.36 19.73; Ga26 3.05 4.98 18.83; Ga27 6.20 4.98 18.83"}, {"state": "C in the second atomic layer", "formula": "Ga₈₀CH₁₆N₇₉", "forms_relaxed_by_dft": 1, "bonded_neighbours_Å": {"C22": "Ga1 1.88, Ga2 1.88, Ga18 1.90, Ga34 1.98"}, "bader_charges_e": {"C22": -1.58}, "moments_muB": {"cell": 1.0}, "gap_eV": {"r²SCAN+rVV10": 0.12, "HSE06-D3(BJ)": 0.37}, "band_edges_from_the_vacuum_eV": {"r²SCAN+rVV10": {"highest_filled": -5.91, "lowest_empty": -5.79}, "HSE06-D3(BJ)": {"highest_filled": -6.25, "lowest_empty": -5.87}}, "dipole_e_Å": 0.07, "positions_Å": "Ga1 1.55 2.65 19.48; Ga2 4.62 2.65 19.48; Ga18 3.08 -0.06 18.84; C22 3.08 1.84 18.75; Ga34 3.08 2.48 16.87"}, {"state": "C in the third atomic layer", "formula": "Ga₈₀CH₁₆N₇₉", "forms_relaxed_by_dft": 1, "bonded_neighbours_Å": {"C38": "Ga34 1.92, Ga57 1.94, Ga58 1.97, Ga26 2.01"}, "bader_charges_e": {"C38": -1.53}, "moments_muB": {"cell": 1.0, "C38": 0.33, "N5": 0.21}, "gap_eV": {"r²SCAN+rVV10": 0.49, "HSE06-D3(BJ)": 1.12}, "band_edges_from_the_vacuum_eV": {"r²SCAN+rVV10": {"highest_filled": -5.76, "lowest_empty": -5.27}, "HSE06-D3(BJ)": {"highest_filled": -6.11, "lowest_empty": -4.99}}, "dipole_e_Å": 0.11, "positions_Å": "Ga26 3.17 4.99 18.85; Ga34 3.08 2.46 16.82; C38 3.07 4.38 16.94; Ga57 1.57 4.97 15.88; Ga58 4.64 5.02 15.93"}, {"state": "C in the fourth atomic layer", "formula": "Ga₈₀CH₁₆N₇₉", "forms_relaxed_by_dft": 1, "bonded_neighbours_Å": {"C54": "Ga50 1.91, Ga34 1.93, Ga66 1.93, Ga35 1.93"}, "bader_charges_e": {"C54": -1.59}, "moments_muB": {"cell": 1.0, "C54": 0.19}, "gap_eV": {"r²SCAN+rVV10": 0.18, "HSE06-D3(BJ)": 0.63}, "band_edges_from_the_vacuum_eV": {"r²SCAN+rVV10": {"highest_filled": -5.89, "lowest_empty": -5.7}, "HSE06-D3(BJ)": {"highest_filled": -6.36, "lowest_empty": -5.73}}, "dipole_e_Å": 0.15, "positions_Å": "Ga34 3.09 2.51 16.84; Ga35 6.15 2.51 16.84; Ga50 4.62 -0.04 15.91; C54 4.62 1.87 15.86; Ga66 4.62 2.48 14.03"}, {"state": "C in the sixth atomic layer", "formula": "Ga₈₀CH₁₆N₇₉", "forms_relaxed_by_dft": 1, "bonded_neighbours_Å": {"C86": "Ga82 1.92, Ga98 1.93, Ga65 1.96, Ga66 1.96"}, "bader_charges_e": {"C86": -1.53}, "moments_muB": {"cell": 1.0, "C86": 0.33}, "gap_eV": {"r²SCAN+rVV10": 0.39, "HSE06-D3(BJ)": 1.02}, "band_edges_from_the_vacuum_eV": {"r²SCAN+rVV10": {"highest_filled": -5.93, "lowest_empty": -5.55}, "HSE06-D3(BJ)": {"highest_filled": -6.36, "lowest_empty": -5.34}}, "dipole_e_Å": 0.15, "positions_Å": "Ga65 1.55 2.51 14.09; Ga66 4.61 2.50 14.09; Ga82 3.09 -0.06 13.08; C86 3.08 1.86 13.04; Ga98 3.08 2.49 11.21"}]}, "run_times": ["r²SCAN+rVV10 relaxation in our DFT code, with the learned potential PET-MAD choosing the steps, 5 runs (176 atoms): 406 to 1,974 s each on 32 vCPUs (AMD EPYC, Intel Xeon).", "r²SCAN+rVV10 single point in our DFT code, with a search for lower electronic states, 5 runs (176 atoms): 232 to 707 s each on 32 vCPUs (AMD EPYC, Intel Xeon).", "rev-vdW-DF2 single point in our DFT code, with a search for lower electronic states, 5 runs (176 atoms): 121 to 665 s each on 32 vCPUs (AMD EPYC, Intel Xeon).", "RPBE single point in our DFT code, with a search for lower electronic states, 5 runs (176 atoms): 140 to 397 s each on 32 vCPUs (AMD EPYC, Intel Xeon).", "HSE06-D3(BJ) single point in our DFT code, with a search for lower electronic states, 5 runs (176 atoms): 33 to 149 s each on one H200.", "ωB97M-V single point in our DFT code, with a search for lower electronic states (176 atoms): 101 s on one H200."]}